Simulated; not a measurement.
{"formula": "Y1.5Sc0.5O3", "space_group": "Ia-3", "property": "random alloy", "of": {"alloy": "(Y1-xScx)2O3", "x": 0.25}, "method": {"name": "r²SCAN on a special quasirandom cell of 120 atoms, at 0 K and without the entropy of mixing; the gap is HSE06's without spin–orbit coupling, self-consistent on one k-point, plus what a dense mesh adds in the end members, and with degenerate band edges averaged", "program": "The DFT code, and icet 4.0 for the arrangement", "known_error": "In our tests on crystals other than halides to which it gave 4 to 6 eV, HSE06 missed 14 measured band gaps by 0.4 eV on average, nearly always too narrow, and 28 edges of absorption by as much, either way; in 15 alloys, mostly of tetrahedral semiconductors, its bowing was 0.2 eV off on average."}, "notes": ["The distances are means over each shared site's 6 nearest atoms.", "Sc is spread evenly over 2 kinds of site, though real atoms may prefer one.", "The formation energy is relative to hcp Y (ferromagnetic in r²SCAN, unlike the real metal; the moments lower it by about 40 meV per atom), hcp Sc (ferromagnetic in r²SCAN, unlike the real metal; the moments lower it by about 40 meV per atom) and O₂ molecules.", "Coordinates of k are in the reciprocal axes of the conventional cell."], "structure": {"cell": {"a": 10.42}, "sites": [[{"Y": 0.75, "Sc": 0.25}, "8a", 0, 0, 0], [{"Y": 0.75, "Sc": 0.25}, "24d", 0.2828, 0, 0.25], ["O", "48e", 0.0979, 0.1412, 0.6299]], "relaxed_in": "r²SCAN", "starting_structure": "one between the relaxed Y2O3 and Sc2O3, both begun in the structure of Y2O3, which is a measured one from the Crystallography Open Database"}, "values": {"band_gap_eV": 5.69, "band_gap_with_spin_orbit_eV": 5.69, "gap_type": "indirect", "valence_top_at": "near k = (0.53, 0, 0)", "conduction_bottom_at": "Γ", "least_direct_gap_eV": 5.75, "end_members_gaps_in_this_structure_eV": {"Y2O3": 5.65, "Sc2O3": 5.69}, "mixing_energy_meV_per_atom": 23.7, "interaction_parameter_eV_per_shared_site": 0.316, "formation_energy_eV_per_atom": -3.844, "density_g_per_cm3": 4.79, "volume_Å3_per_atom": 14.14, "volume_above_vegards_law_percent": 0.1, "mean_nearest_neighbour_distances_Å": {"Y–O": 2.27, "Sc–O": 2.17}}, "ground_state": {"method": "r²SCAN", "program": "dft", "energy_above_hull_meV_per_atom": 29}, "notes_on_the_results": {"notes": ["Among measured and predicted phases the hull is of Y3ScO6 (R-3), and lies 5 meV per atom below the end members in this structure, from which the mixing energy is taken.", "The structure is the supercell's average, in Y2O3's symmetry, and the atoms lie up to 0.18 Å from its sites. A learned potential took the relaxation's first steps, and DFT finished it.", "The crystal lies 29 meV per atom above another structure of this formula, one built by analogy with a form of Ho₃ScO₆, in space group R-3. That structure has a formation energy of −3.873 eV per atom and 14.1 Å³ per atom, and is listed with 20 atoms in its primitive cell. On its own mesh of k-points, that structure's gap is 5.2 eV in r²SCAN."]}, "run_times": {"this_property": ["The learned potential PET-MAD, first guess at the structure, which DFT may not use, 2 runs (40 atoms): 11 to 13 s each on 4 vCPUs.", "r²SCAN single point, 5 runs (40 atoms): from 15 s (4×4×4 k-mesh) to 53 s (3×3×3 k-mesh, spin-polarised) on 4 vCPUs, summing to 2.6 min.", "r²SCAN single point (40 atoms, 5×5×5 k-mesh): 6 s on 16 vCPUs (AMD EPYC).", "r²SCAN relaxation, 3 runs: from 12 s (40 atoms, 3×3×3 k-mesh, 4 steps) to 9.6 min (120 atoms, 2×2×2 k-mesh, 5 steps) on 16 vCPUs, summing to 10 min.", "r²SCAN single point with band energies, 2 runs (40 atoms, 3×3×3 k-mesh): 2 s (bands at 12 k-points) and 3 s (bands at 26 k-points) on one H100 GPU.", "r²SCAN single point with band energies, 2 runs: 11 s (40 atoms, 3×3×3 k-mesh, bands at 25 k-points) and 5.2 min (120 atoms, 1 k-point, bands at 14 k-points) on 16 vCPUs (AMD EPYC).", "r²SCAN single point with band energies, 3 runs (40 atoms): from 16 s (3 k-points, bands at 3 k-points) to 20 s (3×3×3 k-mesh, bands at 2 k-points) on 4 vCPUs (Intel Xeon), summing to 53 s.", "The learned potential PET-MAD, relaxations of the shaken end members, with the choice of their supercell (120 atoms): 32 s on 4 vCPUs (Intel Xeon).", "HSE06 single point with band energies, 4 runs (40 atoms, bands at 3 k-points): from 2.3 min (3×3×3 k-mesh) to 2.9 min (2×2×2 k-mesh) on 16 vCPUs, summing to 11 min.", "icet and the learned potential PET-MAD, search for a special quasirandom structure, and its relaxation to start DFT from (120 atoms): 43 s on 4 vCPUs (Intel Xeon).", "r²SCAN+SOC single point with band energies, 2 runs (40 atoms, 3 k-points, bands at 3 k-points): 90 s to 1.8 min each on 16 vCPUs (Intel Xeon).", "HSE06 single point with unfolded bands (120 atoms, 1 k-point, bands at 3 k-points): 20 min on 16 vCPUs (AMD EPYC).", "Together these used 13 vCPU-hours and 5 s of an H100.", "Its runs, timed or not, include those on its pure end members."]}}